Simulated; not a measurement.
{"step": "Ni(CO)2* → Ni(CO)* + CO*", "face": "NiSi₂(111)", "about": "Part of a network of reactions for the thermal atomic layer deposition of NiSi2 on itself. The slab was cut from the crystal at rev-vdW-DF2's lattice (a = 5.437 Å), and is 10.9 Å thick, with its lowest 50% of atoms held and Si outermost. In rev-vdW-DF2 it had the lowest surface energy of 18 endings of 9 low-index faces that aren't polar, each in its smallest cell, at chemical potentials midway between those of the film's equilibria with its two neighbouring solids. In rev-vdW-DF2's tests of this slab with Cl, CO and an adatom, a finer k-mesh than the energies' moved an energy of adsorption by up to 0.02 eV (2.5%), a wider cell (where the site was the same) by 0.009 eV (1.1%), and more held layers by 0.01 eV (1.2%), where the percentages are of those energies' mean size.", "method": "Plane-wave PAW DFT in our DFT code. rev-vdW-DF2 made the structures and vibrations, from starts that learned potentials proposed, and r²SCAN+rVV10, optB88-vdW and RPBE are single points on those structures. optB88-vdW is close kin to rev-vdW-DF2, so their agreement shows little, and RPBE has no dispersion, so it binds large fragments too weakly. A star marks what is adsorbed. Each fragment is alone in its cell on a clean face, where a film that grows is crowded and rough. Energies are electronic, with no zero-point energy unless they say so. The slab is Ni36Si72, with its lowest 54 atoms held, in a cell of 1.15 nm² by 27.5 Å, with a dipole correction. Its k-mesh is 2×2 shifted for structures and 3×3 shifted for energies, which are extrapolated from a Gaussian smearing of 0.2 eV. Each energy had a search for lower electronic states. rev-vdW-DF2's also tested for a magnet, and the other methods have spin only where it found one. Wavenumbers are with the slab held still, so by the reduced mass the stretch of a bond to one of its atoms is too low, by up to about half where that atom is much the lighter. Reactants and products are each at their lowest found, and apart, from runs that aren't among those timed here. Atoms count as bonded within 1.22 times the sum of their covalent radii plus 0.1 Å, and hollows of different stacking aren't told apart.", "search": "The learned potential PET-MAD began 18 scans and 40 guesses with the bonds half made, and refined the lowest, which it also tried at 24 other places. Another learned potential climbed from 32 copies of the lowest tops. DFT tried 1 of the lowest paths, and a lower one may exist. Moves between sites and conformers are taken to be faster than the step. One calculator jumped between all these structures, which is the likely cause of any warning on its trajectory's energy.", "known_errors": ["Against 15 barriers of small molecules on Ru, Rh, Ir and NiAl, derived from measurements (three are those of functionals that match molecular beams, one of them RPBE), the mean absolute error was 0.41 eV (46% of the mean size) in rev-vdW-DF2, 0.50 (55%) in r²SCAN+rVV10, 0.35 (39%) in optB88-vdW and 0.16 (18%) in RPBE. On average rev-vdW-DF2 put the 7 from the gas 0.56 eV (77%) too low, the 5 splittings on the surface 0.29 eV (31%) too low and the 3 recombinations 0.28 eV (22%) too high. In rev-vdW-DF2, 29 differences between them of over 0.2 eV (0.87 on average) were 58% off, and 86% had the right sign. So rev-vdW-DF2 missed our pass mark (0.2 eV and 25%, with differences under 50% off and 85% right in sign). RPBE met it. Trends between faces are barely tested. No measured case had a halogen, a precursor or a large ligand, or was on Mo or a silicide.", "In all 26 whole reactions that were checked against tabulated enthalpies (of metal halides, carbonyls and RuO₄), all four methods put the way from the gaseous precursor to the film too far uphill, by a mean 1.6 to 1.9 eV a molecule (47% to 57% of the mean size). Their spread doesn't show this error, and how it's shared among the steps is unknown.", "A random 162 steps were searched again on PET-MAD alone, about three times as hard and from another seed. In rev-vdW-DF2 its top was over 0.1 eV lower (about 14% of a typical barrier) in 24, and that much higher in 11. Only 10 of the lower ones were converged saddles that lead to the products, and those were at most 0.5 eV lower.", "As a test of the program alone, VASP made r²SCAN+rVV10 single points on the same structures for 1099 steps of smaller fragments without spin. Its barriers differed from our DFT code's by a mean 0.004 eV (0.6% of their mean size), and by at most 0.03."], "outcome": "The top is a saddle that was converged on DFT's forces, with a negative curvature along its mode. DFT relaxations from its two sides gave the structures before and after it. Those could stop at 0.05 eV/Å, so either may be a shelf and no true minimum.", "top_above_the_reactants_eV": {"rev-vdW-DF2": 0.72, "r²SCAN+rVV10": 0.67, "optB88-vdW": 0.79, "RPBE": 0.74, "range": "0.12 eV, 16% of their mean size (0.12 eV without RPBE)"}, "reaction_energy_eV": {"rev-vdW-DF2": 0.45, "r²SCAN+rVV10": 0.37, "optB88-vdW": 0.51, "RPBE": 0.41, "range": "0.14 eV, 32% of their mean size (0.14 eV without RPBE)", "signs": "agree"}, "rates": {"about": "By transition-state theory, at kT/h over the highest in free energy of the top and the two sides, with no tunnelling, diffusion or count of equivalent paths. Where two fragments meet, a constant is per site, and is to be multiplied by both coverages. The adsorbate's atoms vibrate harmonically on a rigid slab, with imaginary modes and those under 50 cm⁻¹ raised to that, which understates the entropy of what is loosely bound.", "°C": [200, 300, 400], "forward": {"rev-vdW-DF2_zero_point_change_to_the_top_eV": -0.02, "rev-vdW-DF2_prefactor_over_the_top_at_300_°C_per_s": "1.8e+12", "log10_rate_constant_per_s": {"rev-vdW-DF2": [4.8, 6.2, 7.1], "r²SCAN+rVV10": [5.4, 6.6, 7.4], "optB88-vdW": [4.1, 5.5, 6.5], "RPBE": [4.5, 5.9, 6.9], "range": [1.3, 1.1, 0.9], "range_without_RPBE": [1.3, 1.1, 0.9]}}, "backward": {"rev-vdW-DF2_zero_point_change_to_the_top_eV": -0.01, "rev-vdW-DF2_prefactor_over_the_top_at_300_°C_per_s": "1.4e+12", "log10_rate_constant_per_s": {"rev-vdW-DF2": [9.4, 9.8, 10.2], "r²SCAN+rVV10": [9.1, 9.6, 10.0], "optB88-vdW": [9.2, 9.7, 10.1], "RPBE": [8.6, 9.2, 9.7], "range": [0.8, 0.6, 0.5], "range_without_RPBE": [0.3, 0.2, 0.2]}}}, "in_rev-vdW-DF2": {"apart": {"Ni(CO)2*": "Ni to 1 Ni and 3 Si", "Ni(CO)*": "Ni to 3 Ni and 4 Si", "CO*": "C to 1 Si"}, "along_the_path": {"before": {"eV_against_the_top_on_the_structures_mesh": -0.05, "parting_Ni1–C2_Å": 1.99, "bonded": "Ni to 2 Ni and 4 Si; C to 1 Si"}, "top": {"eV_against_the_top_on_the_structures_mesh": 0.0, "parting_Ni1–C2_Å": 2.32, "bonded": "Ni to 3 Ni and 4 Si; C to 1 Si"}, "after": {"eV_against_the_top_on_the_structures_mesh": -0.17, "parting_Ni1–C2_Å": 3.18, "bonded": "Ni to 3 Ni and 4 Si; C to 1 Si"}}, "at_the_top": {"bonds_to_the_slab_Å": {"Ni1–Si(s)": [2.38, 2.38, 2.42, 2.47], "Ni1–Ni(s)": [2.7, 2.7, 2.71], "C2–Si(s)": [1.86]}, "own_bonds_Å": {"Ni1–C2": 2.32, "C2–O3": 1.17, "Ni1–C4": 1.77, "C4–O5": 1.15}, "bader_charge_e": -0.66, "bader_charges_e": {"Ni1": 0.08, "C2": 0.45, "O3": -1.05, "C4": 0.95, "O5": -1.09}, "work_function_eV": {"clean": 4.74, "with_it": 4.91}, "d_band_centre_of_the_bonded_atoms_when_clean_eV": -2.67, "largest_move_of_a_slab_atom_Å": 0.13, "wavenumbers_cm-1": "115i 28 50 70 124 139 143 267 344 395 401 421 486 1870 2034", "structure_Å": "Ni1 0.00 0.00 0.85; C2 1.82 1.01 1.88; O3 2.02 1.08 3.03; C4 -0.59 -0.32 2.50; O5 -1.00 -0.55 3.55; Si(s) 0.00 0.01 -1.57; Ni(s) -1.89 -1.09 -0.76; Ni(s) 1.92 -1.05 -0.72; Ni(s) 0.05 2.20 -0.72; Si(s) 2.01 1.17 0.04; Si(s) 0.03 -2.23 0.03; Si(s) -1.92 1.15 0.03"}}, "run_times": ["a search for a fragment's poses with the learned potential PET-MAD (113 atoms): 1,304 s on 16 vCPUs (AMD EPYC).", "a search for a step's saddles with the learned potential PET-MAD (113 atoms): 2,199 s on 16 vCPUs (AMD EPYC).", "rev-vdW-DF2 search for a saddle and its ends in our DFT code, with the learned potential PET-MAD choosing the steps (113 atoms): 628 s on 16 vCPUs (AMD EPYC).", "rev-vdW-DF2 relaxation of a slab in our DFT code (108 atoms): 33 s on 16 vCPUs (AMD EPYC).", "rev-vdW-DF2 single point on a slab in our DFT code, with a search for lower electronic states, 3 runs (108 to 113 atoms): 26 to 510 s each on 16 vCPUs (AMD EPYC).", "r²SCAN+rVV10 single point on a slab in our DFT code, with a search for lower electronic states, 2 runs (108 to 113 atoms): 128 to 190 s each on 16 vCPUs (AMD EPYC).", "optB88-vdW single point on a slab in our DFT code, with a search for lower electronic states, 2 runs (108 to 113 atoms): 47 to 79 s each on 16 vCPUs (AMD EPYC).", "RPBE single point on a slab in our DFT code, with a search for lower electronic states, 2 runs (108 to 113 atoms): 45 to 69 s each on 16 vCPUs (AMD EPYC).", "searches for saddles and their ends with a learned potential, and not DFT (113 atoms): 49 s on one shared H100.", "rev-vdW-DF2 force constants of an adsorbate by finite differences in our DFT code (113 atoms): 338 s on 16 vCPUs (AMD EPYC)."]}